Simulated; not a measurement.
{"formula": "BiAlO3", "space_group": "R3c", "property": "spontaneous polarisation and its reversal", "method": {"name": "r²SCAN, by the Berry phase along a path from a relaxed non-polar structure, at 0 K", "program": "The DFT code, with our own scripts for that structure, the path, the branch and the barrier", "known_error": "In our tests on 22 ferroelectric phases, the polarisation at 0 K was typically 28% from the one measured at finite temperature and usually too high, by half or more in all five with barriers under 5 meV per atom. At worst it was 6.6 times the measured one in SrBi₂Ta₂O₉ and 3.5 times in Sn₂P₂S₆, or 1.9 and 2.3 times other published values, which we took up only after seeing those misses. No measurement tests the barrier or the field."}, "notes": ["The polarisation is the change from the reference, a non-polar structure halfway to the reversed crystal, on the one branch that the Berry phase follows over 6 points of a path from there to the crystal, which are interpolated and not relaxed. It is the charge that this route carries, and one that moves other atoms, or turns whole molecules, can give another size or the opposite sign.", "The reference was relaxed with its symmetry held, and is given with its own axes, origin and order of sites.", "The shifts of the crystal's sites run from the reference to the crystal, and are measured from the mean of the O atoms.", "The reference is the top of the path. Another route could be easier.", "The ideal field comes from the path's steepest slope of the energy against the polarisation, with the whole crystal turning over at once. Real crystals switch at far lower fields, by moving the walls between domains, if they don't break down first.", "Where a cation has a lone pair, as Pb, Bi and Sn can, r²SCAN can greatly overstate the polar distortion, as it did in PbTiO₃ and Sn₂P₂S₆.", "The values leave out spin–orbit coupling.", "The remaining notes are on the crystal's structure and ground state.", "The measured crystal that matches it was made under high pressure, and may be only metastable at normal pressure.", "A real form can lie above another if it is made at high pressure or temperature. DFT can also misrank two forms, as r²SCAN puts rutile above anatase, and hcp Co above bcc.", "With spin–orbit coupling a gap in r²SCAN is usually too narrow, so it needn't be nearer the real one than the gap without."], "caution": "The crystal's structure or ground state is in some doubt; see the notes after the results.", "structure": {"cell": {"a": 5.373, "c": 13.357}, "sites": [["Bi", "6a", 0, 0, 0], ["Al", "6a", 0, 0, 0.2241], ["O", "18b", 0.1353, 0.3445, 0.295]], "relaxed_in": "r²SCAN", "starting_structure": "a measured one from the Crystallography Open Database"}, "values": {"spontaneous_polarisation_μC_per_cm2": 93.0, "switching_barrier_upper_bound_meV_per_atom": 29.3, "polar_well_depth_upper_bound_meV_per_atom": 29.3, "ideal_switching_field_upper_bound_MV_per_cm": 6.9, "its_components_along_the_axes_μC_per_cm2": {"c": 93.0}, "quanta_between_branches_μC_per_cm2": {"c": 192}, "shifts_along_the_polarisation_Å": {"Bi": 0.51, "Al": 0.17, "O": 0.0}, "reference_band_gap_eV": 2.98, "reference_energy_above_the_crystal_meV_per_atom": 29.3, "reference_structure": {"space_group": "R-3c", "cell": {"a": 5.361, "c": 12.956}, "sites": [["Bi", "6a", 0, 0, 0.25], ["Al", "6b", 0, 0, 0], ["O", "18e", 0.4424, 0, 0.25]]}}, "ground_state": {"method": "r²SCAN", "program": "dft", "energy_above_hull_meV_per_atom": 53, "magnetic_order": "none"}, "notes_on_the_results": {"notes": ["The path has a gap at every point that was calculated.", "Another reference, in space group Pm-3m, lies 73.7 meV per atom above the crystal. Its unrelaxed path's barrier is 73.7 meV per atom. It gives the same polarisation.", "The remaining notes are on the crystal's structure and ground state.", "Another structure of this formula, one built by analogy with a form of BiGaO₃, in space group Pcca, lies 7 meV per atom below the crystal.", "Without spin–orbit coupling, a wide gap in r²SCAN of an oxide of Bi is typically within about 10% of the measured edge of absorption."]}, "run_times": {"this_property": ["The learned potential PET-OMat, screening of polarisation-switching paths (10 atoms, 2 paths): 9 s on 4 vCPUs (AMD EPYC).", "r²SCAN relaxation, 2 runs (10 atoms, 108 k-points): 6 s (8 steps) and 7 s (7 steps) on 16 vCPUs (AMD EPYC).", "r²SCAN relaxation (10 atoms, 7×7×7 k-mesh, 2 steps): 11 s on 4 vCPUs (Intel Xeon Platinum 8259CL).", "r²SCAN single point, 2 runs: 1 s (5 atoms, 686 k-points) and 3 s (10 atoms, 7×7×7 k-mesh) on 4 vCPUs (AMD EPYC 9R45).", "r²SCAN single point with band energies, 4 runs: from 1 s (5 atoms, 256 k-points, bands at 32 k-points) to 13 s (10 atoms, 108 k-points, bands at 67 k-points) on 4 vCPUs, summing to 22 s.", "r²SCAN single point with Berry-phase polarisation, 12 runs (10 atoms): from 5 s (5×5×5 k-mesh) to 21 s (7×7×7 k-mesh) on 4 vCPUs, summing to 2.1 min.", "Together these used 15 vCPU-minutes."]}}